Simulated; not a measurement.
{"series": "Capture at the (0/-1) level of v_Ge in SiGe, ordered as zinc blende (the real alloy is random), alone and with a neighbouring defect", "what_changes": "the neighbour", "about": "These values are gathered from the members' own records, and the series may have further members that aren't given here. A pair of members is compared in the methods that have both. The methods disagree on it if two put it in opposite orders, each by more than any stated margin, and it's otherwise too close to tell if one is within that margin. Signs are counted likewise. A percentage is null where the mean size is within the margin. Agreement between methods doesn't show that they're right.", "quantities": [{"quantity": "the level above the valence band, in eV", "methods_and_checks": ["DFT, in supercells of 120 to 224 sites, with the screened hybrid HSE06, r²SCAN with 1/ε∞ of exact exchange (DD-r²SCAN), the middle-range hybrid HISS and plain r²SCAN. Each has its own band edges and its own curves, along the line between the two charges' minima. A small v is a vacancy. HSE06's levels passed their lab check, missing 55 measured ones, mostly in Si, Ge and GaN, by 0.13 eV on average (10% of the gap), while HISS's and r²SCAN's failed it. HSE06's differences within a host missed by 0.14 eV, nearly their own mean size, its only three in oxides were about 0.4 eV too shallow, and no gate oxide or silicon nitride was checked."], "members": [{"member": "v_Ge", "note": "Its own record has further notes. The search for starts, in HSE06 or r²SCAN, met a state well under its own lowest v_Ge(0), at this charge or another, in which the host had rearranged further or another defect had formed. That state wasn't taken as a start. The search for starts, in HSE06 or r²SCAN, met a state well under its own lowest v_Ge(-1), at this charge or another, in which the host had rearranged further or another defect had formed. That state wasn't taken as a start.", "HSE06": 0.52, "DD-r²SCAN": 0.48, "HISS": 0.66, "r²SCAN": 0.34}, {"member": "v_Ge–v_Ge", "note": "Its own record has further notes. The search for starts, in HSE06 or r²SCAN, met a state well under its own lowest v_Ge–v_Ge(0), at this charge or another, in which the host had rearranged further or another defect had formed. That state wasn't taken as a start. The search for starts, in HSE06 or r²SCAN, met a state well under its own lowest v_Ge–v_Ge(-1), at this charge or another, in which the host had rearranged further or another defect had formed. That state wasn't taken as a start.", "HISS": 0.65, "r²SCAN": 0.22}, {"member": "v_Ge–v_Si", "note": "Its own record has further notes."}, {"member": "v_Ge–H_i", "note": "Its own record has further notes. The search for starts, in HSE06 or r²SCAN, met a state well under its own lowest v_Ge–H_i(0), at this charge or another, in which the host had rearranged further or another defect had formed. That state wasn't taken as a start. The search for starts, in HSE06 or r²SCAN, met a state well under its own lowest v_Ge–H_i(-1), at this charge or another, in which the host had rearranged further or another defect had formed. That state wasn't taken as a start.", "HSE06": 0.45, "DD-r²SCAN": 0.5, "HISS": 0.81}, {"member": "B_Ge–v_Ge", "note": "Its own record has further notes. The search for starts, in HSE06 or r²SCAN, met a state well under its own lowest B_Ge–v_Ge(0), at this charge or another, in which the host had rearranged further or another defect had formed. That state wasn't taken as a start. The search for starts, in HSE06 or r²SCAN, met a state well under its own lowest B_Ge–v_Ge(-1), at this charge or another, in which the host had rearranged further or another defect had formed. That state wasn't taken as a start.", "DD-r²SCAN": 0.43, "r²SCAN": 0.23}, {"member": "B_Si–v_Ge", "note": "Its own record has further notes. The search for starts, in HSE06 or r²SCAN, met a state well under its own lowest B_Si–v_Ge(0), at this charge or another, in which the host had rearranged further or another defect had formed. That state wasn't taken as a start. The search for starts, in HSE06 or r²SCAN, met a state well under its own lowest B_Si–v_Ge(-1), at this charge or another, in which the host had rearranged further or another defect had formed. That state wasn't taken as a start.", "HSE06": 0.44, "DD-r²SCAN": 0.48, "HISS": 0.79}, {"member": "C_Si–v_Ge", "note": "Its own record has further notes. The search for starts, in HSE06 or r²SCAN, met a state well under its own lowest C_Si–v_Ge(0), at this charge or another, in which the host had rearranged further or another defect had formed. That state wasn't taken as a start. The search for starts, in HSE06 or r²SCAN, met a state well under its own lowest C_Si–v_Ge(-1), at this charge or another, in which the host had rearranged further or another defect had formed. That state wasn't taken as a start.", "DD-r²SCAN": 0.46, "HISS": 0.78}, {"member": "v_Ge–O_i", "note": "Its own record has further notes.", "HSE06": 0.65, "DD-r²SCAN": 0.58, "HISS": 0.76, "r²SCAN": 0.43}, {"member": "P_Si–v_Ge", "note": "Its own record has further notes. The search for starts, in HSE06 or r²SCAN, met a state well under its own lowest P_Si–v_Ge(0), at this charge or another, in which the host had rearranged further or another defect had formed. That state wasn't taken as a start. The search for starts, in HSE06 or r²SCAN, met a state well under its own lowest P_Si–v_Ge(-1), at this charge or another, in which the host had rearranged further or another defect had formed. That state wasn't taken as a start.", "HSE06": 0.39, "DD-r²SCAN": 0.43, "r²SCAN": 0.23}, {"member": "Ga_Si–v_Ge", "note": "Its own record has further notes. The search for starts, in HSE06 or r²SCAN, met a state well under its own lowest Ga_Si–v_Ge(0), at this charge or another, in which the host had rearranged further or another defect had formed. That state wasn't taken as a start. The search for starts, in HSE06 or r²SCAN, met a state well under its own lowest Ga_Si–v_Ge(-1), at this charge or another, in which the host had rearranged further or another defect had formed. That state wasn't taken as a start.", "HSE06": 0.43, "HISS": 0.56}, {"member": "Sn_Ge–v_Ge", "note": "Its own record has further notes. The search for starts, in HSE06 or r²SCAN, met a state well under its own lowest Sn_Ge–v_Ge(0), at this charge or another, in which the host had rearranged further or another defect had formed. That state wasn't taken as a start. The search for starts, in HSE06 or r²SCAN, met a state well under its own lowest Sn_Ge–v_Ge(-1), at this charge or another, in which the host had rearranged further or another defect had formed. That state wasn't taken as a start.", "HSE06": 0.49, "DD-r²SCAN": 0.45, "HISS": 0.62, "r²SCAN": 0.31}]}, {"quantity": "the mean of the two charges' relaxation energies, in eV", "methods_and_checks": ["DFT, in supercells of 120 to 224 sites, with the screened hybrid HSE06, r²SCAN with 1/ε∞ of exact exchange (DD-r²SCAN), the middle-range hybrid HISS and plain r²SCAN. Each has its own band edges and its own curves, along the line between the two charges' minima. A small v is a vacancy. These missed their lab check: 20 in HSE06, mostly in GaN, were too large by 0.17 eV on average (53% of their mean), as an offset and not a factor, though changes within a host were good to 28%."], "members": [{"member": "v_Ge", "note": "Its own record has further notes.", "DD-r²SCAN": 0.15, "r²SCAN": 0.09}, {"member": "v_Ge–v_Ge", "note": "Its own record has further notes. In HSE06, DD-r²SCAN, HISS and r²SCAN v_Ge–v_Ge(-1) changes its electronic state on the way to the conduction band, probably as its remaining hole hops to the carrier's atom."}, {"member": "v_Ge–v_Si", "note": "Its own record has further notes. HSE06's, DD-r²SCAN's, HISS's and r²SCAN's rest on an extended curve. In HSE06, DD-r²SCAN and HISS v_Ge–v_Si(-1) changes its electronic state on the way to the conduction band, probably as its remaining hole hops to the carrier's atom.", "HISS": 0.34}, {"member": "v_Ge–H_i", "note": "Its own record has further notes. HSE06's, DD-r²SCAN's and r²SCAN's rest on an extended curve.", "HISS": 0.39}, {"member": "B_Ge–v_Ge", "note": "Its own record has further notes. HSE06's, DD-r²SCAN's and r²SCAN's rest on an extended curve.", "HSE06": 0.31, "r²SCAN": 0.23}, {"member": "B_Si–v_Ge", "note": "Its own record has further notes. r²SCAN's rests on an extended curve.", "HISS": 0.36, "r²SCAN": 0.22}, {"member": "C_Si–v_Ge", "note": "Its own record has further notes. DD-r²SCAN's, HISS's and r²SCAN's rest on an extended curve. In HSE06 and HISS C_Si–v_Ge(-1) changes its electronic state on the way to the conduction band, probably as its remaining hole hops to the carrier's atom."}, {"member": "v_Ge–O_i", "note": "Its own record has further notes.", "DD-r²SCAN": 0.14}, {"member": "P_Si–v_Ge", "note": "Its own record has further notes. DD-r²SCAN's and r²SCAN's rest on an extended curve.", "HISS": 0.39, "r²SCAN": 0.23}, {"member": "Ga_Si–v_Ge", "note": "Its own record has further notes.", "r²SCAN": 0.08}, {"member": "Sn_Ge–v_Ge", "note": "Its own record has further notes.", "HSE06": 0.16, "HISS": 0.19, "r²SCAN": 0.09}]}, {"quantity": "the classical barrier to capturing an electron, in eV, where the level is in the gap and the curves give one under 2.5", "methods_and_checks": ["DFT, in supercells of 120 to 224 sites, with the screened hybrid HSE06, r²SCAN with 1/ε∞ of exact exchange (DD-r²SCAN), the middle-range hybrid HISS and plain r²SCAN. Each has its own band edges and its own curves, along the line between the two charges' minima. A small v is a vacancy. These missed their lab check: half of 16 in HSE06 were 0.12 to 2.3 eV where the measured activation energy is under 0.09, so a high one doesn't show that the real capture is slow."], "members": [{"member": "v_Ge", "note": "Its own record has further notes. HSE06's, DD-r²SCAN's and HISS's rest on an extended curve."}, {"member": "v_Ge–v_Ge", "note": "Its own record has further notes. HSE06's, DD-r²SCAN's and HISS's rest on an extended curve. In HSE06, DD-r²SCAN and HISS v_Ge–v_Ge(-1) changes its electronic state on the way to the conduction band, probably as its remaining hole hops to the carrier's atom."}, {"member": "v_Ge–v_Si", "note": "Its own record has further notes. HSE06's, DD-r²SCAN's and HISS's rest on an extended curve. In HSE06, DD-r²SCAN and HISS v_Ge–v_Si(-1) changes its electronic state on the way to the conduction band, probably as its remaining hole hops to the carrier's atom."}, {"member": "v_Ge–H_i", "note": "Its own record has further notes. HSE06's is not found, as the level stops moving. DD-r²SCAN's and r²SCAN's rest on an extended curve.", "DD-r²SCAN": 0.07, "r²SCAN": 0.03}, {"member": "B_Ge–v_Ge", "note": "Its own record has further notes. HSE06's is not found, as the level stops moving."}, {"member": "B_Si–v_Ge", "note": "Its own record has further notes. HSE06's is not found, as too few points count. DD-r²SCAN's and r²SCAN's rest on an extended curve."}, {"member": "C_Si–v_Ge", "note": "Its own record has further notes. HSE06's and r²SCAN's rest on an extended curve. In HSE06 C_Si–v_Ge(-1) changes its electronic state on the way to the conduction band, probably as its remaining hole hops to the carrier's atom."}, {"member": "v_Ge–O_i", "note": "Its own record has further notes. DD-r²SCAN's and HISS's rest on an extended curve."}, {"member": "P_Si–v_Ge", "note": "Its own record has further notes. HSE06's is not found, as the level stops moving. r²SCAN's rests on an extended curve."}, {"member": "Ga_Si–v_Ge", "note": "Its own record has further notes. HSE06's, HISS's and r²SCAN's rest on an extended curve."}, {"member": "Sn_Ge–v_Ge", "note": "Its own record has further notes. HSE06's, DD-r²SCAN's and HISS's rest on an extended curve."}]}, {"quantity": "the classical barrier to capturing a hole, in eV, where the level is in the gap and the curves give one under 2.5", "methods_and_checks": ["DFT, in supercells of 120 to 224 sites, with the screened hybrid HSE06, r²SCAN with 1/ε∞ of exact exchange (DD-r²SCAN), the middle-range hybrid HISS and plain r²SCAN. Each has its own band edges and its own curves, along the line between the two charges' minima. A small v is a vacancy. These missed their lab check: half of 16 in HSE06 were 0.12 to 2.3 eV where the measured activation energy is under 0.09, so a high one doesn't show that the real capture is slow."], "members": [{"member": "v_Ge", "note": "Its own record has further notes. HSE06's is 0.3 to 1.6, by where the extension begins."}, {"member": "v_Ge–v_Ge", "note": "Its own record has further notes. HSE06's, DD-r²SCAN's, HISS's and r²SCAN's rest on an extended curve."}, {"member": "v_Ge–v_Si", "note": "Its own record has further notes. HSE06's is 0.0 to 0.2, by where the extension begins. r²SCAN's rests on an extended curve. In HSE06 the range of the hole's barrier includes an extension from a point at which two orbitals seem to mix, which tends to be too high.", "r²SCAN": 0.01}, {"member": "v_Ge–H_i", "note": "Its own record has further notes. HSE06's is 0.0 to 0.2, by where the extension begins. r²SCAN's rests on an extended curve.", "r²SCAN": 0.0}, {"member": "B_Ge–v_Ge", "note": "Its own record has further notes. HSE06's, DD-r²SCAN's and r²SCAN's rest on an extended curve.", "HSE06": 0.0, "DD-r²SCAN": 0.01, "r²SCAN": 0.0}, {"member": "B_Si–v_Ge", "note": "Its own record has further notes. HSE06's is 0.3 to 1.1, by where the extension begins. r²SCAN's rests on an extended curve.", "r²SCAN": 0.05}, {"member": "C_Si–v_Ge", "note": "Its own record has further notes. HSE06's is 0.3 to 1.6, by where the extension begins."}, {"member": "v_Ge–O_i", "note": "Its own record has further notes. HSE06's and DD-r²SCAN's rest on an extended curve."}, {"member": "P_Si–v_Ge", "note": "Its own record has further notes. HSE06's is 0.4 to 2.5, by where the extension begins."}, {"member": "Ga_Si–v_Ge", "note": "Its own record has further notes. HSE06's is 0.2 to 0.7, by where the extension begins. HISS's rests on an extended curve. In HSE06 the range of the hole's barrier includes an extension from a point at which two orbitals seem to mix, which tends to be too high."}, {"member": "Sn_Ge–v_Ge", "note": "Its own record has further notes. HSE06's is 0.2 to 1.5, by where the extension begins. In HSE06 the range of the hole's barrier includes an extension from a point at which two orbitals seem to mix, which tends to be too high."}]}]}